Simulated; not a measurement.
{"formula": "Sc2IrO6", "space_group": "P4_2/mnm", "property": "orbital make-up of the electronic states", "method": {"name": "r²SCAN, with Löwdin's projections of the states", "program": "our DFT code", "known_error": "In our tests on 61 crystals, our DFT code and VASP agreed within 0.05 eV on a centre and 1 point on a share nine times in ten, but another choice of orbitals often changes a share by 10 to 60% of itself, and typically moves a centre by 0.1 eV, or by 0.3 for an early metal's d and 0.7 for a metal's p."}, "notes": ["Our DFT code projects the states on free atoms' orbitals, made orthogonal by Löwdin's method, and our own script averages over energy, so counts and shares are approximate.", "A shell's centre is the mean energy of the middle 80% of its filled states, over all its element's atoms, and its marks are the means around their 10% and 90% points. Its count includes its share of the bonds, so a formally empty shell has one too.", "What a shell has below the lowest energy that is counted, as in the 2s bands of N, O and F, is left out, so its count can be short.", "Energies are from the valence-band top, and states are counted down to −12 eV. A shell may have gaps between its marks, so its centre is a mean and needn't be a level. Weight in a distant band can pull a mark far out, and the centre too.", "The shares of the highest filled and the lowest empty state are means over any states that are degenerate with them. Those within 0.3 eV can differ, since a flatter band nearby can outweigh that state.", "The rest of the states lies in shells that aren't named, such as most elements' outer s, or in no orbital, as between the atoms. Most metals' empty p shells aren't projected on, so their neighbours' counts and shares take in part of that weight.", "The d shell of Sc is wide enough to take in part of the neighbours' states, so its weight in the filled states can be too high.", "These states are calculated without spin–orbit coupling, which would split Ir 5d, and could mix or swap the make-up of the band edges.", "The remaining notes are on the crystal's structure and ground state.", "The ground state's band edges weren't searched for again with spin–orbit coupling, so its gap with that may be too wide. The ground state's two gaps alone don't show whether spin–orbit coupling has inverted the bands.", "The magnetic orders were compared without spin–orbit coupling, which is strong on Ir, and can change which is lowest.", "r²SCAN can choose the wrong magnetic order, or give one to a crystal that really has none."], "caution": "The crystal's structure or ground state is in some doubt; see the notes after the results.", "structure": {"cell": {"a": 4.741, "c": 9.351}, "sites": [["Sc", "4e", 0, 0, 0.3332], ["Ir", "2a", 0, 0, 0], ["O", "4f", 0.2887, 0.2887, 0], ["O", "8j", 0.3097, 0.3097, 0.3467]], "relaxed_in": "r²SCAN", "starting_structure": "a calculated one from the Alexandria database"}, "values": {"filled_shells": {"Sc 3d": {"electrons_per_atom": 1.1, "centre_eV": -3.47, "lower_mark_eV": -6.3, "upper_mark_eV": -1.4}, "Ir 5d": {"electrons_per_atom": 6.0, "centre_eV": -5.22, "lower_mark_eV": -6.9, "upper_mark_eV": -0.6}, "O 2p": {"electrons_per_atom": 4.9, "centre_eV": -3.14, "lower_mark_eV": -6.2, "upper_mark_eV": -1.1}}, "shares_within_0.3_eV_of_the_valence_band_top_percent": {"O 2p": 63, "Ir 5d": 32, "Sc 3d": 4, "the rest": 1}, "shares_within_0.3_eV_of_the_conduction_band_bottom_percent": {"Ir 5d": 53, "O 2p": 38, "Sc 3d": 6, "the rest": 3}, "shares_of_the_highest_filled_state_percent": {"O 2p": 68, "Ir 5d": 30, "the rest": 1}, "shares_of_the_lowest_empty_state_percent": {"Ir 5d": 57, "O 2p": 31, "Sc 3d": 8, "the rest": 3}}, "ground_state": {"method": "r²SCAN", "program": "our DFT code", "energy_above_hull_meV_per_atom": 47, "magnetic_order": "antiferromagnetic"}, "notes_on_the_results": {"notes": ["The remaining notes are on the crystal's structure and ground state.", "Without a U, the gap in r²SCAN of a compound with moments on an open d shell can be several times too narrow."]}, "run_times": {"this_property": ["Our DFT code, r²SCAN single point with density of states (36 atoms, 75 k-points, 486-point k-mesh for the density of states, spin-polarised): 79 s on 16 vCPUs (AMD EPYC)."]}}